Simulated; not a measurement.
{"what": "Modifying a surface, as before an etch: added F, on bare Ag(100)", "coverage": "24 F atoms in the cell, which is 18.1 per nm², or 3/2 for each (1×1) cell of the unreconstructed face", "series": "The coverage changes, through 1, 4, 8, 12, 16, 24 and 32 in the cell.", "method": "Plane-wave PAW DFT in our DFT code, with a smooth cutoff centred on 570 eV, a Γ-centred 3×3 mesh, a dipole correction, and Gaussian smearing of 0.2 eV, extrapolated to zero. Slabs and gases were relaxed in r²SCAN+rVV10. RPBE and rev-vdW-DF2 are single points on the r²SCAN+rVV10 structures and lattice, and of those only rev-vdW-DF2 has dispersion. The cell keeps the untreated lattice, so a modified layer can be strained. Energies have no zero-point, thermal or spin–orbit terms, and none is a barrier. Each slab's energy had a search for lower electronic states, spin-polarised ones included. Each gas is the lowest of a few shapes, in each functional's own lowest spin, which needn't be the measured ground state.", "starting_surface": "Ag₈₀, over 132.9 Å². The slab was cut from the bulk crystal, with 5 atomic layers. The lowest 2 are held at the bulk's places.", "search": "Basin hopping with short anneals, on the learned potentials PET-MAD-XS and PET-MAD-S (1.6), which have no spin, tried 26,249 structures, with the added atoms on the surface, in its bonds and beneath it. From the lowest, 200 more were tried on another learned potential. The lowest structures on like materials and with other added elements were also tried here, first on a learned potential. The surface's own atoms could move, but none was added or lost. A structure didn't count if a molecule had come off, if two like added atoms had bonded, if one lay among the held atoms, or if it stood over 6 Å above the starting top. DFT calculated 20 of them and relaxed 11, with PET-MAD-S choosing the optimiser's steps. DFT ranked them without spin, apart from the few that had a search for lower states. The lowest in this cell needn't be the real surface's form, nor one that it can reach.", "known_errors": "This kind's check against measurements passed for structures, and missed for energies and levels. In r²SCAN+rVV10, 25 bond lengths of adatoms on metals, Si and Ge were off by a mean 1.3% (0.03 Å), and the commonest site was right in all 30 layers, though for I on Ni(100) the lowest structure was a rebuilt one, and not the measured overlayer. It overbound H, O, Cl and I on metals by a mean 12% of the bond to the free atom (0.41 eV in 14 cases, against a mark of 8%), and by 28% in the four with a halogen. On those 14, rev-vdW-DF2 erred by 12% and RPBE by 5%. They take the lowest calculated coverage, which can be below the measured one. In r²SCAN+rVV10, eight changes of a work function, ionisation energy or electron affinity were off by a mean 38% (0.51 eV, against a mark of 25%), and 11 of 12 measured signs were right. The largest error was 87% (2.6 eV), for O on diamond, where the search found a rebuilt layer that the real surface needn't have. Against nine measured enthalpies of reactions among main-group gases, the bare electronic energies were off by a mean 2% (0.16 eV) in r²SCAN+rVV10, 8% in RPBE, 5% in rev-vdW-DF2 and 2% in HSE06. Against four of tungsten's fluorides, which also lack spin–orbit coupling, r²SCAN+rVV10 overbound by a mean 7% (0.9 eV). Removal energies haven't been checked against measurements, and aren't etch rates. They can jump by several eV between coverages, with how well the hole heals. Of about 1,600 whose remaining atoms another calculation also reached, a fifth were over 10% lower with the rest in its lowest known form. RPBE's removal energies can be far below the others'. In one test each on Si, TiN and HfO₂, relaxing the slabs in RPBE at its own volume raised them by 1, 5 and 19% (up to 0.65 eV), which closed under a fifth of that difference. A second search, twice as hard and from another seed, ended over 0.05 eV a cell above or below the first in 3 of 78 plain overlayers, and in 33 of 76 rebuilt layers. Those 33 differed by a median 3% of the mean reaction energy (0.04 eV), and four by over 10%. On the same structures and one k-point, VASP differed from our DFT code by a mean 0.7% in both 173 reaction energies (0.01 eV) and 100 removal energies (0.03 eV). Lower structures can still have been missed. A rebuilt layer's shift of levels depends on the structure that its search ended in, which all the methods share. In 76 such layers a second search moved it by a mean 22% (0.24 eV) in r²SCAN+rVV10, and by up to 2 eV, with a change of sign. It moved 78 plain overlayers' shifts by a mean 4%, and seven of those by 0.05 to 0.5 eV.", "lowest_structure_in_r²SCAN+rVV10": "Back bonds broken in the cell: 104. Added atoms that lie beneath a neighbour: 16. Atoms other than H, N, O, S and halogens that lie over 1.2 Å from the starting places that they best match: 32 Ag (up to 2.0 Å). With so many moved, another matching of the atoms could give far fewer broken and new bonds. New bonds among the surface's own atoms: 40 Ag–Ag. The added atoms have parted a group of 32 of its own atoms from the rest, so which atom came from where is unsure.", "reaction_energies_eV (negative is downhill)": [{"reaction": "1/2 F₂(g) → F(surface)", "mean_from_the_starting_surface": {"r²SCAN+rVV10": -2.66, "RPBE": -2.04, "rev-vdW-DF2": -2.29}, "methods_on_its_sign": "they agree", "mean_from_16_to_24_in_the_cell": {"r²SCAN+rVV10": -2.55, "RPBE": -2.02, "rev-vdW-DF2": -2.19}}, {"reaction": "F(g) → F(surface)", "mean_from_the_starting_surface": {"r²SCAN+rVV10": -3.52, "RPBE": -3.01, "rev-vdW-DF2": -3.47}, "methods_on_its_sign": "they agree"}, {"reaction": "HF(g) → F(surface) + 1/2 H₂(g)", "mean_from_the_starting_surface": {"r²SCAN+rVV10": 0.15, "RPBE": 0.66, "rev-vdW-DF2": 0.42}, "methods_on_its_sign": "they agree"}], "taking_off_an_atom": {"about": "The energy to take one atom of the surface into the gas, alone or with ligands from within 5 Å. PET-MAD-S ranked up to 12 unlike atoms that have enough within that reach, mostly with only their own and the nearest others, and DFT relaxed what the easiest of those left behind. That had no further search, so each value is an upper bound on its reaction's energy in this cell. A lone atom was taken from a modified site. Bonds and moves are net changes, since a like atom can drop into the hole. Only these products were tried.", "from_this_surface": [{"leaves_as": "Ag(g)", "its_unpaired_electrons_in_r²SCAN+rVV10": 1, "energy_eV": {"r²SCAN+rVV10": 3.83, "RPBE": 2.29, "rev-vdW-DF2": 3.29}, "methods_on_the_sign": "they agree", "bonds_cut": {"Ag–Ag": 8, "Ag–F": 2}, "atoms_tried": 2, "largest_move_of_the_rest_Å": 0.18}], "from_the_starting_surface": [{"leaves_as": "Ag(g)", "its_unpaired_electrons_in_r²SCAN+rVV10": 1, "energy_eV": {"r²SCAN+rVV10": 3.69, "RPBE": 2.36, "rev-vdW-DF2": 3.23}, "methods_on_the_sign": "they agree", "bonds_cut": {"Ag–Ag": 8}, "atoms_tried": 1, "largest_move_of_the_rest_Å": 0.04}]}, "the_modified_layer": {"about": "All in r²SCAN+rVV10, as means over each group. For the surface's own atoms, two numbers are the values before and after the modification. Bonds are judged by distance. A back bond joins two of the starting surface's atoms, other than H and terminal groups, and counts as broken once it's 25% longer or another atom has gone into it. ICOHP (more negative for a stronger covalent bond, and not a bond energy) and the bond order ICOBI come from our DFT code's own, still provisional projection, and compare only between bonds of the same elements. Bader's charges are left out where their basins are in doubt. Löwdin's depend on the projection, and show only trends.", "added_atoms": [{"atoms": "16 F, bonded to 6 Ag, with at least one of those over 0.6 Å above it", "height_over_those_Å": -0.02, "Bader_charge_e": -0.75, "Löwdin_charge_e": -0.69, "F–Ag": {"length_Å": 2.481, "range_Å": [2.37, 2.54], "ICOHP_eV": -0.46, "ICOBI": 0.06}}, {"atoms": "8 F, bonded to 4 Ag", "height_over_those_Å": 1.24, "Bader_charge_e": -0.71, "Löwdin_charge_e": -0.68, "F–Ag": {"length_Å": 2.387, "ICOHP_eV": -0.62, "ICOBI": 0.09}}], "lowest_and_highest_added_atom_over_the_starting_top_Å": [-2.61, 2.56], "mean_distance_to_the_nearest_like_added_atom_Å": {"F": 3.27}, "the_surface's_atoms": [{"atoms": "16 Ag, bonded to 2 F of the added atoms", "rise_Å": 1.32, "Bader_charge_e": [-0.02, 0.35], "change_of_Löwdin_charge_e": 0.37, "back_bonds_an_atom": {"before": 8.0, "kept": 6.0, "broken": 2.0, "new": {"Ag": 2.0}}, "kept_back_bonds": {"to": "Ag", "length_Å": [2.87, 2.867], "ICOHP_eV": [-0.65, -0.61], "ICOBI": [0.105, 0.108]}}, {"atoms": "32 Ag, bonded to 3 F of the added atoms", "rise_Å": 0.65, "Bader_charge_e": [0.01, 0.36], "change_of_Löwdin_charge_e": 0.26, "back_bonds_an_atom": {"before": 12.0, "kept": 6.5, "broken": 5.5, "new": {"Ag": 1.5}}, "kept_back_bonds": {"to": "Ag", "length_Å": [2.877, 2.87], "ICOHP_eV": [-0.59, -0.61], "ICOBI": [0.083, 0.103]}}], "broken_back_bonds_in_the_cell": 104}, "levels_eV": {"work_function_before_and_after": {"r²SCAN+rVV10": [4.28, 6.21], "RPBE": [4.05, 5.94], "rev-vdW-DF2": [4.53, 6.39]}, "its_change": {"r²SCAN+rVV10": 1.93, "RPBE": 1.89, "rev-vdW-DF2": 1.87}}, "other_structures": {"others_that_r²SCAN+rVV10_relaxed_to_within_0.01_to_0.2_eV_a_cell": 3, "some_with_other_sites_or_bonds (which needn't be the next lowest)": [{"r²SCAN+rVV10_energy_above_this_one_eV_a_cell": 0.23, "added_atoms": "16 F bonded to 7 Ag, with at least one of those over 0.6 Å above it; 8 F bonded to 4 Ag. Broken bonds of the surface's own: 64. New ones: 16."}]}, "structure": {"about": "Relaxed in r²SCAN+rVV10, in Cartesian Å, and without its 32 deepest atoms.", "cell": [[11.53, 0.0, 0.0], [0.0, 11.53, 0.0], [0.0, 0.0, 28.0]], "added": ["F 1.42 2.88 12.69", "F 10.10 5.76 12.69", "F 1.42 8.65 12.69", "F 4.34 5.76 12.69", "F 10.11 11.53 12.69", "F 4.34 11.53 12.69", "F 7.19 2.88 12.69", "F 7.19 8.65 12.69", "F 8.65 4.32 7.94", "F 2.88 1.44 7.94", "F 2.88 10.09 7.94", "F 2.88 7.20 7.94", "F 2.88 4.32 7.94", "F 8.65 10.09 7.94", "F 8.65 7.20 7.94", "F 8.65 1.44 7.94", "F 11.51 2.88 7.52", "F 0.02 5.77 7.52", "F 11.51 8.65 7.52", "F 5.74 2.88 7.52", "F 0.02 0.00 7.52", "F 5.79 0.00 7.52", "F 5.74 8.65 7.52", "F 5.79 5.77 7.52"], "others": ["Ag 2.88 1.44 11.47", "Ag 2.88 7.21 11.47", "Ag 2.88 4.32 11.47", "Ag 8.65 7.21 11.47", "Ag 8.65 4.32 11.47", "Ag 8.65 1.44 11.46", "Ag 2.88 10.09 11.46", "Ag 8.65 10.09 11.46", "Ag 11.53 4.32 11.43", "Ag 11.53 7.21 11.43", "Ag 11.53 1.44 11.43", "Ag 11.53 10.09 11.43", "Ag 5.76 4.32 11.43", "Ag 5.76 10.09 11.43", "Ag 5.76 1.44 11.43", "Ag 5.76 7.20 11.43", "Ag 10.08 8.65 9.46", "Ag 1.45 0.00 9.46", "Ag 1.45 5.76 9.46", "Ag 4.31 8.65 9.46", "Ag 10.08 2.88 9.46", "Ag 7.22 11.53 9.46", "Ag 7.22 5.76 9.46", "Ag 4.31 2.88 9.46", "Ag 1.43 2.88 9.44", "Ag 10.10 5.77 9.44", "Ag 7.20 2.88 9.44", "Ag 4.33 5.77 9.44", "Ag 1.43 8.65 9.44", "Ag 10.10 11.53 9.44", "Ag 7.20 8.65 9.44", "Ag 4.33 0.00 9.44", "Ag 1.44 4.32 6.05", "Ag 1.45 1.44 6.05", "Ag 7.21 1.44 6.05", "Ag 10.09 7.20 6.05", "Ag 1.45 7.21 6.05", "Ag 7.21 10.09 6.05", "Ag 10.08 4.32 6.05", "Ag 1.45 10.09 6.05", "Ag 7.21 4.32 6.05", "Ag 7.21 7.21 6.05", "Ag 10.08 10.09 6.05", "Ag 4.32 7.20 6.05", "Ag 4.32 10.09 6.05", "Ag 10.09 1.44 6.05", "Ag 4.32 4.32 6.05", "Ag 4.32 1.44 6.05"]}, "run_times": ["r²SCAN+rVV10 relaxation of the starting surface in our DFT code, with other functionals' single points (80 atoms): 1,541 s on 16 vCPUs (AMD EPYC).", "r²SCAN+rVV10 relaxations of a gas in our DFT code, with other functionals' single points, 5 runs (1 to 2 atoms): 29 to 1,851 s each on 8 vCPUs (AMD EPYC).", "relaxations with the treatment undone, on the learned potential PET-MAD-S (1.6): 21 s on 32 vCPUs (AMD EPYC 9755).", "r²SCAN+rVV10 relaxations of the surfaces that products leave behind, in our DFT code, with other functionals' single points, 2 runs (79 to 103 atoms): 835 to 2,512 s each on 32 vCPUs (AMD EPYC, AMD EPYC 9755).", "basin hopping on the learned potentials PET-MAD-XS and PET-MAD-S (1.6), 2 runs (104 atoms): 1,723 to 1,880 s each on 16 vCPUs (Intel Xeon).", "random changes to structures, with no calculation: 9 s on 4 vCPUs (AMD EPYC).", "relaxations with a learned potential, and not DFT, 4 runs (104 atoms): 2 to 16 s each on one shared H100.", "r²SCAN+rVV10 relaxations of a coverage's candidates in our DFT code, with other functionals' single points (104 atoms): 3,763 s on 32 vCPUs (AMD EPYC)."]}